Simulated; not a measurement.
{"material": "amorphous Al₀.₈Si₀.₂O₁.₆ on InGaAs₂", "family": "amorphous insulators on silicon, germanium and other cubic channels", "design": {"channel": "InGaAs2", "host": "Al", "guest": "Si", "share": 0.2, "nitrogen": 0}, "what": "one periodic stack of amorphous Al₀.₈Si₀.₂O₁.₆ and InGaAs₂(001), with two interfaces", "formula": "Al52Ga24In24As40O116Si13", "method": "A stack is periodic, with two abrupt interfaces on InGaAs₂(001), and has no native oxide, interlayer, hydrogen or fixed charge. Both of the channel's faces end in Ga and In. The insulator has just enough extra anions to take the electrons of the faces' cut bonds. The channel is an unstrained, ordered cell of eight atoms, and not a random alloy. The insulator was melted and quenched between the faces by the learned potential PET-MAD, with every mass set to 25 u, under restraints that keep the channel whole, its back bonds free of anions, the anions apart and the film unpolarised. Then r²SCAN relaxed it for up to about eight steps at one k-point, with the channel's inner planes held, and lined up the two sides by the potentials at their atoms. The insulator's edges are medians over 6 cells of the glass alone, which PET-MAD quenched and r²SCAN relaxed. They are from PBE0 with 1/ε∞ of exact exchange, in one snapshot of PET-MAD's zero-point and 300 K vibrations. The channel's edges are HSE06's at r²SCAN's lattice, with the valence edge raised as spin–orbit coupling raises r²SCAN's. The code is our DFT code, but for the channel's lattice and spin–orbit shift and the glass's ε∞, which are VASP's.", "check_against_measurements": {"summary": "This method failed its check, against internal photoemission from one group on 12 channels and photoemission from seven groups on silicon. Between channels, a change in the insulator's conduction edge over the channel's valence edge was 0.68 eV off (root mean square), where 0.5 was allowed and predicting no change gives 0.70. A change of insulator was 0.69 eV off for electrons, against 0.64, and 0.87 for holes, against 0.92. Without silica, both were about twice as far off as predicting no change. Against internal photoemission, the conduction edges of insulators other than silica lay 0.5 eV too low on silicon, on average, and 0.5 eV too high on germanium. Barriers for holes were 0.7 eV too high on average, and Al₂O₃'s and HfO₂'s on silicon 0.9 to 2.3 eV too high. Nine of the alloy channels weren't compared, SiGe among them. The channel's gap, which the barrier for electrons subtracts, is unchecked, as are the density, the permittivity and the bonds.", "properties": {}}, "caveats": ["The potential feels no long-range field, and it sets where the ions near the interface end up, and so the interface's dipole. Melting eight pairs again in r²SCAN moved their mean barriers by up to 0.7 eV, and the standard errors leave that out.", "A stack has a gap if r²SCAN gives it over 0.3 eV at its one k-point. The others are averaged in, and the mean is unsound if they are the majority.", "By our own rule, a cell is partly crystallised if its cations' strongest Bragg peak is over half a perfect crystal's. Glassy ones have 0.15 to 0.4 of it, and some lie between.", "The hybrid's gaps of these glasses can miss those of real films by about 2 eV either way. Silica's is 9.9 eV against a measured 8.9 (Afanas'ev and Stesmans, 2000)."], "against_photoemission": "This very pair wasn't compared. In the check's Al₂O₃ on InGaAs₂, the insulator's conduction edge over the channel's valence edge is 0.27 eV below one group's measured value, and the barrier for holes is 1.33 eV above what follows from that group's gap of the insulator. This design may miss by another amount.", "this_stack": {"electron_barrier_ev": 3.289, "hole_barrier_ev": 3.724, "r2scan_gap_at_one_k_point_ev": 1.345}, "mean_of_all_stacks": {"electron_barrier_ev": 3.652, "hole_barrier_ev": 3.361, "percent_with_a_gap": 100.0}, "partly_crystallised": false, "strongest_bragg_peak_of_the_cations": 0.132, "mean_atom_of_the_channel_faces": {"bonds_to_insulator_anions": 2.312, "bonds_to_insulator_cations": 0.375, "bonds_along_the_face": 0.0, "share_with_under_four_bonds": 0.0}, "largest_force_left_ev_angstrom": 0.116, "quench_ps": 13.8, "structure_from_learned_potential": {"lattice_angstrom": [[11.782, 0.0, 0.0], [0.0, 11.782, 0.0], [0.0, 0.0, 32.407]], "sites_fractional": [["Ga", 0.0449, 0.0399, 0.4565], ["In", 0.2581, 0.2692, 0.4451], ["Ga", 0.0316, 0.556, 0.4586], ["In", 0.24, 0.7725, 0.464], ["Ga", 0.5301, 0.0192, 0.4437], ["In", 0.7451, 0.2551, 0.4608], ["Ga", 0.4677, 0.4877, 0.4581], ["In", 0.7704, 0.774, 0.4595], ["As", 0.1098, 0.3971, 0.4106], ["As", 0.3922, 0.1332, 0.4065], ["As", 0.119, 0.8859, 0.4109], ["As", 0.377, 0.6372, 0.4143], ["As", 0.6134, 0.3835, 0.4124], ["As", 0.8987, 0.1435, 0.4138], ["As", 0.6248, 0.8677, 0.4053], ["As", 0.8914, 0.6394, 0.4107], ["Ga", 0.0039, 0.2589, 0.3645], ["In", 0.2543, 0.0021, 0.3632], ["Ga", 0.0031, 0.7579, 0.3634], ["In", 0.2569, 0.5095, 0.3649], ["Ga", 0.5094, 0.2596, 0.3628], ["In", 0.7612, 0.0093, 0.3667], ["Ga", 0.499, 0.7454, 0.365], ["In", 0.7524, 0.5045, 0.3657], ["As", 0.1151, 0.125, 0.3181], ["As", 0.385, 0.375, 0.3181], ["As", 0.1151, 0.625, 0.3181], ["As", 0.385, 0.875, 0.3181], ["As", 0.6151, 0.125, 0.3181], ["As", 0.885, 0.375, 0.3181], ["As", 0.6151, 0.625, 0.3181], ["As", 0.885, 0.875, 0.3181], ["Ga", 0.0, 0.0, 0.2727], ["In", 0.25, 0.25, 0.2727], ["Ga", 0.0, 0.5, 0.2727], ["In", 0.25, 0.75, 0.2727], ["Ga", 0.5, 0.0, 0.2727], ["In", 0.75, 0.25, 0.2727], ["Ga", 0.5, 0.5, 0.2727], ["In", 0.75, 0.75, 0.2727], ["As", 0.1151, 0.375, 0.2272], ["As", 0.385, 0.125, 0.2272], ["As", 0.1151, 0.875, 0.2272], ["As", 0.385, 0.625, 0.2272], ["As", 0.6151, 0.375, 0.2272], ["As", 0.885, 0.125, 0.2272], ["As", 0.6151, 0.875, 0.2272], ["As", 0.885, 0.625, 0.2272], ["Ga", 0.0, 0.25, 0.1818], ["In", 0.25, 0.0, 0.1818], ["Ga", 0.0, 0.75, 0.1818], ["In", 0.25, 0.5, 0.1818], ["Ga", 0.5, 0.25, 0.1818], ["In", 0.75, 0.0, 0.1818], ["Ga", 0.5, 0.75, 0.1818], ["In", 0.75, 0.5, 0.1818], ["As", 0.1151, 0.125, 0.1363], ["As", 0.385, 0.375, 0.1363], ["As", 0.1151, 0.625, 0.1363], ["As", 0.385, 0.875, 0.1363], ["As", 0.6151, 0.125, 0.1363], ["As", 0.885, 0.375, 0.1363], ["As", 0.6151, 0.625, 0.1363], ["As", 0.885, 0.875, 0.1363], ["Ga", 0.0031, 0.9972, 0.0914], ["In", 0.2599, 0.245, 0.0917], ["Ga", 0.9941, 0.502, 0.0922], ["In", 0.2462, 0.7535, 0.0916], ["Ga", 0.5001, 0.0042, 0.0939], ["In", 0.7507, 0.2541, 0.089], ["Ga", 0.4965, 0.4991, 0.0901], ["In", 0.751, 0.7486, 0.0915], ["As", 0.1285, 0.3852, 0.0533], ["As", 0.3967, 0.1231, 0.0455], ["As", 0.117, 0.8772, 0.0437], ["As", 0.3797, 0.6327, 0.0447], ["As", 0.6099, 0.3756, 0.0425], ["As", 0.8969, 0.1258, 0.0456], ["As", 0.6187, 0.8877, 0.0507], ["As", 0.8709, 0.615, 0.0451], ["Ga", 0.0398, 0.2439, 0.0096], ["In", 0.2613, 0.0031, 0.0006], ["Ga", 0.9956, 0.7393, 0.0058], ["In", 0.2211, 0.5294, 0.0026], ["Ga", 0.5253, 0.2241, 0.9965], ["In", 0.7601, 0.9993, 0.0033], ["Ga", 0.4824, 0.7862, 0.0083], ["In", 0.6914, 0.5408, 0.9972], ["O", 0.8056, 0.9306, 0.4893], ["O", 0.0876, 0.9225, 0.8507], ["O", 0.0665, 0.4634, 0.7048], ["Si", 0.1377, 0.4374, 0.7453], ["Al", 0.3656, 0.1604, 0.568], ["Al", 0.0293, 0.7845, 0.8602], ["Al", 0.2698, 0.0312, 0.7645], ["O", 0.1458, 0.6334, 0.4873], ["O", 0.6904, 0.7456, 0.8306], ["O", 0.1397, 0.1566, 0.4788], ["O", 0.0988, 0.0955, 0.5705], ["O", 0.2536, 0.6575, 0.5895], ["Si", 0.6034, 0.6531, 0.5229], ["O", 0.5257, 0.0938, 0.8044], ["Al", 0.0568, 0.0095, 0.6982], ["Al", 0.0908, 0.419, 0.6543], ["Al", 0.6087, 0.0789, 0.5945], ["O", 0.7313, 0.1521, 0.7745], ["O", 0.8648, 0.2878, 0.912], ["O", 0.6683, 0.1211, 0.8806], ["Al", 0.695, 0.4615, 0.9085], ["Al", 0.1255, 0.1611, 0.6203], ["O", 0.5736, 0.7702, 0.4997], ["Al", 0.7722, 0.6862, 0.8667], ["O", 0.2727, 0.8873, 0.7796], ["Al", 0.8417, 0.1914, 0.8059], ["Al", 0.7757, 0.4632, 0.8166], ["O", 0.625, 0.4045, 0.693], ["Al", 0.1662, 0.6158, 0.8311], ["O", 0.4031, 0.4114, 0.8805], ["Si", 0.1509, 0.1723, 0.5304], ["O", 0.9319, 0.1704, 0.7649], ["O", 0.1573, 0.1673, 0.9848], ["Al", 0.6294, 0.0471, 0.7663], ["Al", 0.9896, 0.6324, 0.7741], ["O", 0.867, 0.3691, 0.5587], ["O", 0.9198, 0.7537, 0.5035], ["O", 0.8919, 0.7799, 0.8817], ["O", 0.2013, 0.803, 0.5339], ["Al", 0.152, 0.6539, 0.5444], ["O", 0.2272, 0.439, 0.64], ["Si", 0.4741, 0.8682, 0.5095], ["O", 0.683, 0.9943, 0.5565], ["Al", 0.8175, 0.1377, 0.7265], ["O", 0.8947, 0.165, 0.6047], ["O", 0.0508, 0.2709, 0.648], ["O", 0.625, 0.4236, 0.5762], ["O", 0.007, 0.4926, 0.6183], ["O", 0.7939, 0.3982, 0.6377], ["O", 0.7188, 0.0086, 0.6284], ["Al", 0.5307, 0.0878, 0.8583], ["O", 0.6435, 0.3189, 0.5068], ["O", 0.7169, 0.7194, 0.9161], ["Al", 0.1792, 0.9526, 0.5486], ["Al", 0.5725, 0.4243, 0.747], ["O", 0.0588, 0.0882, 0.9107], ["O", 0.1015, 0.1671, 0.8281], ["O", 0.4345, 0.1881, 0.8739], ["O", 0.2784, 0.0561, 0.8228], ["Al", 0.7054, 0.9372, 0.6771], ["O", 0.476, 0.7122, 0.8961], ["O", 0.1105, 0.6727, 0.884], ["O", 0.1303, 0.0633, 0.7455], ["O", 0.9475, 0.5154, 0.5064], ["Al", 0.3051, 0.5255, 0.6109], ["Al", 0.2764, 0.4101, 0.529], ["O", 0.5911, 0.527, 0.9368], ["Al", 0.5917, 0.7379, 0.6229], ["Si", 0.7639, 0.3967, 0.6851], ["O", 0.4249, 0.7684, 0.6336], ["O", 0.4501, 0.5141, 0.6284], ["Al", 0.3545, 0.4227, 0.8282], ["O", 0.5265, 0.5452, 0.5086], ["Si", 0.9136, 0.3929, 0.9377], ["O", 0.245, 0.9175, 0.5988], ["O", 0.2231, 0.4803, 0.8499], ["O", 0.8328, 0.5873, 0.5849], ["O", 0.2859, 0.0394, 0.9364], ["O", 0.6611, 0.1004, 0.4563], ["O", 0.2222, 0.2588, 0.8962], ["O", 0.3639, 0.482, 0.5621], ["O", 0.397, 0.8727, 0.9715], ["O", 0.8169, 0.4957, 0.7116], ["Si", 0.3619, 0.5376, 0.7488], ["O", 0.4758, 0.5233, 0.72], ["O", 0.6632, 0.2111, 0.582], ["Al", 0.491, 0.3036, 0.9021], ["Al", 0.3651, 0.7766, 0.7646], ["Si", 0.624, 0.7789, 0.7891], ["O", 0.7499, 0.952, 0.9392], ["O", 0.3379, 0.8797, 0.8728], ["Al", 0.8201, 0.8229, 0.93], ["Al", 0.0761, 0.1822, 0.7738], ["O", 0.2763, 0.1642, 0.6142], ["O", 0.6319, 0.6281, 0.6554], ["Al", 0.1775, 0.1455, 0.9316], ["O", 0.0313, 0.2642, 0.5348], ["Al", 0.2885, 0.0232, 0.6349], ["O", 0.5258, 0.3036, 0.7672], ["Al", 0.8869, 0.2165, 0.5551], ["Al", 0.6408, 0.0441, 0.9264], ["O", 0.4629, 0.2703, 0.5534], ["Al", 0.0938, 0.5803, 0.9261], ["O", 0.9513, 0.6967, 0.6505], ["Al", 0.5779, 0.673, 0.9299], ["O", 0.1104, 0.3185, 0.7652], ["Al", 0.773, 0.4467, 0.589], ["O", 0.3706, 0.9644, 0.6724], ["Al", 0.2527, 0.1906, 0.846], ["O", 0.8001, 0.3194, 0.8299], ["Si", 0.9293, 0.7777, 0.6915], ["Si", 0.7619, 0.9221, 0.5892], ["O", 0.2998, 0.6555, 0.7468], ["O", 0.8993, 0.8205, 0.974], ["O", 0.1087, 0.5408, 0.7796], ["Si", 0.5964, 0.2961, 0.5516], ["Al", 0.3861, 0.9351, 0.921], ["O", 0.9921, 0.4815, 0.9125], ["O", 0.3267, 0.282, 0.812], ["O", 0.5827, 0.863, 0.6638], ["Al", 0.9232, 0.8937, 0.521], ["Al", 0.0202, 0.0744, 0.8608], ["O", 0.3411, 0.4036, 0.4796], ["Al", 0.9105, 0.2086, 0.654], ["O", 0.7966, 0.4659, 0.9489], ["O", 0.9275, 0.0892, 0.6902], ["O", 0.5663, 0.6501, 0.5724], ["O", 0.8136, 0.2661, 0.695], ["Al", 0.5423, 0.5244, 0.6703], ["Al", 0.432, 0.2037, 0.781], ["Al", 0.7089, 0.0386, 0.504], ["O", 0.1467, 0.4806, 0.5436], ["O", 0.5192, 0.9859, 0.902], ["O", 0.0926, 0.6436, 0.9759], ["Al", 0.7658, 0.2384, 0.8779], ["Al", 0.774, 0.5969, 0.7478], ["O", 0.8892, 0.914, 0.5731], ["O", 0.0509, 0.9648, 0.5091], ["O", 0.3681, 0.1195, 0.745], ["O", 0.2711, 0.0695, 0.5334], ["Al", 0.2585, 0.4077, 0.8981], ["O", 0.9137, 0.6919, 0.7325], ["O", 0.8676, 0.565, 0.7936], ["O", 0.68, 0.4842, 0.7763], ["O", 0.4633, 0.0678, 0.5952], ["O", 0.8783, 0.1187, 0.8505], ["O", 0.0145, 0.6686, 0.5691], ["O", 0.6406, 0.3322, 0.8915], ["O", 0.6292, 0.116, 0.974], ["O", 0.2168, 0.4942, 0.9382], ["O", 0.5425, 0.987, 0.5011], ["Si", 0.4473, 0.8535, 0.6749], ["O", 0.0319, 0.8643, 0.7013], ["Al", 0.0088, 0.4141, 0.5416], ["O", 0.4316, 0.836, 0.5544], ["O", 0.8146, 0.8462, 0.6856], ["O", 0.4424, 0.8117, 0.7214], ["Al", 0.5038, 0.5121, 0.5751], ["O", 0.7074, 0.8018, 0.5982], ["O", 0.9733, 0.3525, 0.9791], ["Al", 0.3261, 0.793, 0.5885], ["O", 0.4828, 0.7664, 0.8031], ["O", 0.2466, 0.2692, 0.5416], ["O", 0.4583, 0.2908, 0.9537], ["O", 0.2793, 0.713, 0.8287], ["Al", 0.8807, 0.6351, 0.5322], ["O", 0.144, 0.0505, 0.6572], ["O", 0.2744, 0.4376, 0.7382], ["O", 0.6931, 0.0455, 0.7141], ["O", 0.3808, 0.8723, 0.4736], ["Si", 0.9547, 0.6159, 0.6108], ["Al", 0.2365, 0.912, 0.8339], ["O", 0.0467, 0.7149, 0.8132], ["O", 0.6686, 0.7001, 0.7523], ["O", 0.4185, 0.5121, 0.7939], ["O", 0.8137, 0.151, 0.5147], ["O", 0.5928, 0.701, 0.983], ["O", 0.6436, 0.9102, 0.7806], ["Al", 0.4071, 0.7518, 0.8526], ["O", 0.7362, 0.6375, 0.5122], ["O", 0.7551, 0.5341, 0.8652]]}, "structure_after_r2scan": {"lattice_angstrom": [[11.782, 0.0, 0.0], [0.0, 11.782, 0.0], [0.0, 0.0, 32.407]], "sites_fractional": [["Ga", 0.0339, 0.0316, 0.4556], ["In", 0.25, 0.2571, 0.445], ["Ga", 0.0262, 0.5432, 0.4587], ["In", 0.2316, 0.7666, 0.4626], ["Ga", 0.5256, 0.0122, 0.4419], ["In", 0.7404, 0.2466, 0.4598], ["Ga", 0.4618, 0.4787, 0.4557], ["In", 0.7644, 0.7652, 0.4574], ["As", 0.1052, 0.3887, 0.4101], ["As", 0.3889, 0.1293, 0.406], ["As", 0.1123, 0.8812, 0.4098], ["As", 0.3739, 0.6332, 0.4138], ["As", 0.6101, 0.3781, 0.4118], ["As", 0.8939, 0.1393, 0.4125], ["As", 0.6214, 0.862, 0.4037], ["As", 0.89, 0.6331, 0.4099], ["Ga", 0.0012, 0.2545, 0.3638], ["In", 0.2505, 0.9982, 0.3635], ["Ga", 0.0004, 0.7537, 0.363], ["In", 0.2528, 0.5049, 0.3653], ["Ga", 0.5062, 0.2567, 0.3626], ["In", 0.7579, 0.006, 0.3666], ["Ga", 0.4946, 0.7414, 0.3642], ["In", 0.7496, 0.5015, 0.3659], ["As", 0.1151, 0.125, 0.3181], ["As", 0.385, 0.375, 0.3181], ["As", 0.1151, 0.625, 0.3181], ["As", 0.385, 0.875, 0.3181], ["As", 0.6151, 0.125, 0.3181], ["As", 0.885, 0.375, 0.3181], ["As", 0.6151, 0.625, 0.3181], ["As", 0.885, 0.875, 0.3181], ["Ga", 0.0, 0.0, 0.2727], ["In", 0.25, 0.25, 0.2727], ["Ga", 0.0, 0.5, 0.2727], ["In", 0.25, 0.75, 0.2727], ["Ga", 0.5, 0.0, 0.2727], ["In", 0.75, 0.25, 0.2727], ["Ga", 0.5, 0.5, 0.2727], ["In", 0.75, 0.75, 0.2727], ["As", 0.1151, 0.375, 0.2272], ["As", 0.385, 0.125, 0.2272], ["As", 0.1151, 0.875, 0.2272], ["As", 0.385, 0.625, 0.2272], ["As", 0.6151, 0.375, 0.2272], ["As", 0.885, 0.125, 0.2272], ["As", 0.6151, 0.875, 0.2272], ["As", 0.885, 0.625, 0.2272], ["Ga", 0.0, 0.25, 0.1818], ["In", 0.25, 0.0, 0.1818], ["Ga", 0.0, 0.75, 0.1818], ["In", 0.25, 0.5, 0.1818], ["Ga", 0.5, 0.25, 0.1818], ["In", 0.75, 0.0, 0.1818], ["Ga", 0.5, 0.75, 0.1818], ["In", 0.75, 0.5, 0.1818], ["As", 0.1151, 0.125, 0.1363], ["As", 0.385, 0.375, 0.1363], ["As", 0.1151, 0.625, 0.1363], ["As", 0.385, 0.875, 0.1363], ["As", 0.6151, 0.125, 0.1363], ["As", 0.885, 0.375, 0.1363], ["As", 0.6151, 0.625, 0.1363], ["As", 0.885, 0.875, 0.1363], ["Ga", 0.0027, 0.9949, 0.0902], ["In", 0.2588, 0.2455, 0.0905], ["Ga", 0.995, 0.5001, 0.0916], ["In", 0.2462, 0.752, 0.0909], ["Ga", 0.5023, 0.0009, 0.0925], ["In", 0.7503, 0.2523, 0.0886], ["Ga", 0.498, 0.4952, 0.0894], ["In", 0.7531, 0.7466, 0.0911], ["As", 0.121, 0.378, 0.0491], ["As", 0.3933, 0.1162, 0.044], ["As", 0.113, 0.8695, 0.0417], ["As", 0.3764, 0.6245, 0.0441], ["As", 0.6055, 0.3656, 0.0407], ["As", 0.8914, 0.1195, 0.0433], ["As", 0.6158, 0.8784, 0.0481], ["As", 0.8693, 0.6093, 0.0443], ["Ga", 0.0383, 0.2289, 0.0067], ["In", 0.2601, 0.9914, 0.9988], ["Ga", 0.9939, 0.7288, 0.0028], ["In", 0.2217, 0.5203, 0.9996], ["Ga", 0.5183, 0.2123, 0.9931], ["In", 0.7519, 0.994, 0.0002], ["Ga", 0.481, 0.7719, 0.0055], ["In", 0.6922, 0.5297, 0.9964], ["O", 0.799, 0.9203, 0.4878], ["O", 0.078, 0.9045, 0.8489], ["O", 0.0531, 0.4398, 0.6978], ["Si", 0.1234, 0.4146, 0.7389], ["Al", 0.3536, 0.1541, 0.5636], ["Al", 0.0207, 0.7649, 0.8571], ["Al", 0.2622, 0.0024, 0.7636], ["O", 0.1411, 0.6244, 0.485], ["O", 0.6852, 0.7195, 0.8265], ["O", 0.1251, 0.1504, 0.4778], ["O", 0.0934, 0.0809, 0.5692], ["O", 0.2477, 0.6476, 0.5867], ["Si", 0.5967, 0.6427, 0.5205], ["O", 0.5185, 0.0754, 0.801], ["Al", 0.0569, 0.9875, 0.6951], ["Al", 0.0819, 0.3966, 0.6477], ["Al", 0.5957, 0.063, 0.5935], ["O", 0.7284, 0.1271, 0.7725], ["O", 0.8296, 0.3095, 0.9047], ["O", 0.6568, 0.1013, 0.8767], ["Al", 0.707, 0.4273, 0.9086], ["Al", 0.126, 0.1384, 0.6198], ["O", 0.5649, 0.7578, 0.4961], ["Al", 0.7635, 0.6637, 0.8645], ["O", 0.2591, 0.8602, 0.7811], ["Al", 0.8372, 0.1745, 0.8028], ["Al", 0.7603, 0.4459, 0.8142], ["O", 0.6183, 0.3829, 0.6893], ["Al", 0.1577, 0.5932, 0.8274], ["O", 0.3897, 0.3913, 0.8755], ["Si", 0.1398, 0.1637, 0.5293], ["O", 0.9284, 0.1456, 0.7629], ["O", 0.1564, 0.1481, 0.9836], ["Al", 0.6245, 0.0256, 0.7642], ["Al", 0.9776, 0.61, 0.7711], ["O", 0.8529, 0.3556, 0.5561], ["O", 0.9137, 0.7428, 0.5017], ["O", 0.8831, 0.7588, 0.878], ["O", 0.192, 0.7945, 0.5314], ["Al", 0.1457, 0.6441, 0.542], ["O", 0.2165, 0.4233, 0.6331], ["Si", 0.4677, 0.8574, 0.5065], ["O", 0.6735, 0.9833, 0.555], ["Al", 0.8147, 0.114, 0.7243], ["O", 0.8761, 0.1463, 0.6024], ["O", 0.0432, 0.249, 0.6431], ["O", 0.6168, 0.4096, 0.574], ["O", 0.0005, 0.468, 0.6079], ["O", 0.7904, 0.3841, 0.6359], ["O", 0.7016, 0.9888, 0.6274], ["Al", 0.5188, 0.0683, 0.8548], ["O", 0.6319, 0.2999, 0.5053], ["O", 0.7077, 0.7022, 0.913], ["Al", 0.1741, 0.9431, 0.5472], ["Al", 0.5588, 0.402, 0.7434], ["O", 0.0474, 0.0739, 0.9094], ["O", 0.1008, 0.1449, 0.8257], ["O", 0.4202, 0.1685, 0.8702], ["O", 0.2787, 0.0333, 0.8223], ["Al", 0.7004, 0.9125, 0.6756], ["O", 0.471, 0.6765, 0.8925], ["O", 0.1113, 0.66, 0.8802], ["O", 0.1241, 0.0372, 0.7441], ["O", 0.9412, 0.5026, 0.5062], ["Al", 0.2976, 0.5131, 0.6066], ["Al", 0.2673, 0.4028, 0.5252], ["O", 0.6009, 0.4986, 0.9358], ["Al", 0.586, 0.7173, 0.6217], ["Si", 0.7573, 0.3745, 0.683], ["O", 0.4213, 0.7529, 0.6314], ["O", 0.4417, 0.4975, 0.624], ["Al", 0.3403, 0.4008, 0.8234], ["O", 0.5222, 0.5328, 0.5063], ["Si", 0.9151, 0.3862, 0.9336], ["O", 0.2476, 0.9088, 0.5959], ["O", 0.2079, 0.4552, 0.8452], ["O", 0.8252, 0.5738, 0.5824], ["O", 0.2746, 0.0187, 0.9321], ["O", 0.6572, 0.0917, 0.4544], ["O", 0.2145, 0.24, 0.894], ["O", 0.3565, 0.4746, 0.5573], ["O", 0.393, 0.8573, 0.9688], ["O", 0.8084, 0.4716, 0.711], ["Si", 0.3494, 0.5105, 0.7419], ["O", 0.4645, 0.4983, 0.7138], ["O", 0.6472, 0.1961, 0.5821], ["Al", 0.4793, 0.2875, 0.8983], ["Al", 0.3494, 0.746, 0.7653], ["Si", 0.6146, 0.7563, 0.7865], ["O", 0.7397, 0.9334, 0.9364], ["O", 0.3252, 0.8458, 0.8716], ["Al", 0.8118, 0.8045, 0.9267], ["Al", 0.0732, 0.1591, 0.7717], ["O", 0.2725, 0.1558, 0.6111], ["O", 0.6284, 0.6011, 0.6505], ["Al", 0.1681, 0.1285, 0.93], ["O", 0.0244, 0.2554, 0.5372], ["Al", 0.3128, 0.0155, 0.6281], ["O", 0.5195, 0.2715, 0.7565], ["Al", 0.878, 0.2054, 0.5541], ["Al", 0.6295, 0.0241, 0.9229], ["O", 0.4529, 0.2598, 0.5513], ["Al", 0.095, 0.5711, 0.9233], ["O", 0.9522, 0.667, 0.649], ["Al", 0.5736, 0.642, 0.9271], ["O", 0.099, 0.2948, 0.7588], ["Al", 0.7632, 0.4334, 0.5878], ["O", 0.3846, 0.9537, 0.6677], ["Al", 0.2622, 0.1688, 0.8459], ["O", 0.7849, 0.3007, 0.8241], ["Si", 0.9266, 0.755, 0.6883], ["Si", 0.7502, 0.9079, 0.5875], ["O", 0.2896, 0.6294, 0.7411], ["O", 0.9006, 0.8021, 0.9679], ["O", 0.0955, 0.5169, 0.7735], ["Si", 0.587, 0.2818, 0.5505], ["Al", 0.3752, 0.9135, 0.9183], ["O", 0.994, 0.4725, 0.908], ["O", 0.3205, 0.2589, 0.807], ["O", 0.5805, 0.8298, 0.6668], ["Al", 0.9159, 0.8821, 0.5199], ["Al", 0.0136, 0.0614, 0.8592], ["O", 0.3341, 0.3956, 0.4761], ["Al", 0.9044, 0.1846, 0.6513], ["O", 0.8088, 0.4629, 0.9514], ["O", 0.9255, 0.0674, 0.6875], ["O", 0.5593, 0.637, 0.5696], ["O", 0.8072, 0.243, 0.692], ["Al", 0.5361, 0.4994, 0.6654], ["Al", 0.4234, 0.1804, 0.7751], ["Al", 0.703, 0.0287, 0.5023], ["O", 0.1403, 0.4723, 0.5406], ["O", 0.5064, 0.9669, 0.898], ["O", 0.0925, 0.6322, 0.9731], ["Al", 0.7496, 0.2221, 0.8723], ["Al", 0.7603, 0.5751, 0.7453], ["O", 0.878, 0.8994, 0.5718], ["O", 0.0422, 0.9548, 0.5073], ["O", 0.3578, 0.0893, 0.7422], ["O", 0.2628, 0.0608, 0.5301], ["Al", 0.2464, 0.3894, 0.8947], ["O", 0.9054, 0.6727, 0.7295], ["O", 0.854, 0.5452, 0.7904], ["O", 0.6634, 0.4651, 0.7737], ["O", 0.4477, 0.0534, 0.5933], ["O", 0.8718, 0.1123, 0.85], ["O", 0.0081, 0.657, 0.5669], ["O", 0.6248, 0.3137, 0.8861], ["O", 0.6212, 0.1024, 0.9694], ["O", 0.2156, 0.4818, 0.9346], ["O", 0.5374, 0.9762, 0.4988], ["Si", 0.4426, 0.8336, 0.6746], ["O", 0.0294, 0.8418, 0.6971], ["Al", 0.0005, 0.4069, 0.5458], ["O", 0.4253, 0.8226, 0.5512], ["O", 0.8138, 0.8238, 0.6786], ["O", 0.4183, 0.7953, 0.7206], ["Al", 0.4965, 0.4995, 0.5707], ["O", 0.6947, 0.7875, 0.5952], ["O", 0.9859, 0.3089, 0.9635], ["Al", 0.3229, 0.781, 0.5867], ["O", 0.4756, 0.7425, 0.8008], ["O", 0.2395, 0.2602, 0.5372], ["O", 0.4481, 0.2728, 0.9498], ["O", 0.2831, 0.6718, 0.8218], ["Al", 0.8727, 0.6236, 0.5296], ["O", 0.148, 0.0314, 0.6559], ["O", 0.2597, 0.4139, 0.7299], ["O", 0.6911, 0.0207, 0.7123], ["O", 0.3745, 0.8647, 0.4706], ["Si", 0.9491, 0.5971, 0.607], ["Al", 0.2272, 0.8967, 0.8344], ["O", 0.039, 0.6907, 0.8104], ["O", 0.6569, 0.6807, 0.7481], ["O", 0.4093, 0.4769, 0.786], ["O", 0.808, 0.14, 0.5129], ["O", 0.5835, 0.6789, 0.9798], ["O", 0.6339, 0.8881, 0.7784], ["Al", 0.3997, 0.7212, 0.8503], ["O", 0.7293, 0.6281, 0.5092], ["O", 0.7489, 0.5124, 0.8638]]}, "definitions": "The barrier for holes is the channel's valence edge less the insulator's, and that for electrons is the insulator's conduction edge less the channel's. By our own rule, the glass's valence edge passes over one filled level for every 20 anions, which in oxides usually puts it 0.2 to 0.7 eV under the highest, and with nitrogen can put it further. Its conduction edge passes over up to as many empty levels that are spread over fewer than ten atoms.", "run_times": ["r²SCAN and HSE06 on the channel's crystal in our DFT code (8 atoms): 279 s on 16 vCPUs (AMD EPYC).", "melt, quench and vibrations of the glass with PET-MAD, 6 runs (117 atoms): 1,820 to 1,961 s each on 4 vCPUs (AMD EPYC).", "r²SCAN relaxation of the glass in our DFT code, 6 runs (117 atoms): 81 to 266 s each on 16 vCPUs (AMD EPYC).", "levels of the glass in our DFT code, once with HSE06 and twice with dielectric-dependent PBE0, 6 runs (117 atoms): 115 to 319 s each on 16 vCPUs (AMD EPYC).", "melt and quench of the insulator on the channel with PET-MAD, 10 runs (269 atoms): 1,323 to 1,539 s each on 16 vCPUs (AMD EPYC).", "r²SCAN relaxation of the stack in our DFT code, 10 runs (269 atoms): 243 to 863 s each on 16 vCPUs (AMD EPYC, Intel Xeon)."]}